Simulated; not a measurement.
{"formula": "In(NH3)3Cl3", "space_group": "P-1", "property": "effective masses", "method": {"name": "r²SCAN+rVV10 without spin–orbit coupling or phonons, as the bare bands' conductivity masses, averaged over each edge's carriers at 300 K", "program": "The DFT code and BoltzTraP2 26.3.1"}, "notes": ["A carrier's mass is the harmonic mean over directions.", "The distance to the next band is the least at one k-point, among the states within 0.1 eV of the edge.", "Coordinates of k are in the reciprocal axes of the conventional cell.", "The remaining notes are on the crystal's structure and ground state.", "In a crystal of molecules, the gap in r²SCAN+rVV10 was typically 35 to 45% narrower than by G₀W₀ in our tests."], "caution": "Some of these results are doubtful; see the notes after them.", "structure": {"cell": {"a": 5.766, "b": 6.765, "c": 9.569, "alpha": 86.48, "beta": 86.17, "gamma": 86}, "sites": [["In", "1a", 0, 0, 0], ["In", "1h", 0.5, 0.5, 0.5], ["N", "2i", 0.1872, 0.9929, 0.7837], ["N", "2i", 0.1898, 0.7101, 0.0686], ["N", "2i", 0.2553, 0.3029, 0.4177], ["H", "2i", 0.0855, 0.066, 0.7113], ["H", "2i", 0.0827, 0.6288, 0.1351], ["H", "2i", 0.0879, 0.3237, 0.4585], ["H", "2i", 0.2517, 0.3161, 0.3107], ["H", "2i", 0.219, 0.8499, 0.7553], ["H", "2i", 0.3361, 0.7284, 0.1189], ["H", "2i", 0.3053, 0.1575, 0.4413], ["H", "2i", 0.2405, 0.6252, -0.0139], ["H", "2i", 0.3424, 0.0567, 0.7789], ["Cl", "2i", 0.2622, 0.8077, 0.4122], ["Cl", "2i", 0.2601, 0.4974, 0.7327], ["Cl", "2i", 0.305, 0.2015, 0.0866]], "relaxed_in": "r²SCAN+rVV10", "starting_structure": "a measured one from the Crystallography Open Database"}, "values": {"electron_mass_mₑ": 0.51, "electron_masses_by_direction_mₑ": {"at 7° from the normal to the ac plane": 0.45, "at 3° from [10−1]": 0.52, "at 29° from [101]": 0.6}, "electron_density_of_states_mass_mₑ": 0.5, "effective_density_of_conduction_states_at_300_K_per_cm3": 8.9e+18, "conduction_bottom_at": "Γ", "distance_to_the_next_conduction_band_eV": 0.94, "hole_mass_mₑ": 5.9, "hole_masses_by_direction_mₑ": {"at 7° from [01−1]": 2.8, "at 15° from [1−1−1]": 8.4, "at 12° from a": 35}, "hole_density_of_states_mass_mₑ": 8.9, "effective_density_of_valence_states_at_300_K_per_cm3": 6.7e+20, "valence_top_at": "zone-boundary point k = (0.5, 0, 0)", "distance_to_the_next_valence_band_eV": 0.0}, "ground_state": {"method": "r²SCAN+rVV10", "program": "dft", "energy_above_hull_meV_per_atom": 0, "magnetic_order": "none"}, "notes_on_the_results": {"on_the_method": {"known_error": "We have no test on crystals of molecules or on bands as narrow as its holes', whose masses depend strongly on the functional, and whose real carriers often hop as small polarons."}}, "run_times": {"this_property": ["r²SCAN+rVV10 single point with band energies, 6 runs (32 atoms, 24 k-points): from 7 s (bands at 1 k-point) to 23 s (bands at 320 k-points) on 16 vCPUs (AMD EPYC), summing to 86 s.", "BoltzTraP2, band interpolation and Boltzmann transport (32 atoms, 8 bands, 609 irreducible k-points): 9 s on 4 vCPUs (Intel Xeon).", "Together these used 24 vCPU-minutes."]}}